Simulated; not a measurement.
{"formula": "CaHPO4", "space_group": "P1", "property": "surface energy and band edges", "of": {"face": "(1 0 1)", "terminations": ["H, with O at 0.38 Å beneath it as cut", "O, with O at 0.27 Å and Ca2O at 0.40 Å beneath it as cut"]}, "method": {"name": "r²SCAN on a slab", "program": "dft"}, "notes": ["The slab's two sides differ, so its energy and stress are their means, and any pair of numbers is in the order of the terminations.", "The slab is bare and stoichiometric. A learned potential (PET-OMat) chose its cut.", "The remaining notes are on the crystal's structure and ground state.", "The gap in r²SCAN is typically 20 to 30% too narrow, by our tests."], "caution": "Some of these results are doubtful; see the notes after them.", "structure": {"cell": {"a": 6.63, "b": 6.913, "c": 7.003, "alpha": 75.92, "beta": 83.64, "gamma": 88.43}, "sites": [["Ca", "1a", 0, 0, 0], ["Ca", "1a", 0.1229, 0.4108, 0.5453], ["Ca", "1a", 0.395, 0.8995, 0.6055], ["Ca", "1a", 0.7236, 0.5485, 0.939], ["H", "1a", 0.3056, 0.2559, 0.218], ["H", "1a", 0.5622, 0.7005, 0.2961], ["H", "1a", 0.6759, 0.2366, 0.8138], ["H", "1a", 0.8261, 0.1736, 0.3173], ["P", "1a", 0.1833, 0.5012, 0.986], ["P", "1a", 0.5034, 0.9983, 0.0608], ["P", "1a", 0.6124, 0.4059, 0.4768], ["P", "1a", 0.9389, 0.9171, 0.5476], ["O", "1a", 0.0389, 0.6697, 0.0111], ["O", "1a", 0.0494, 0.0586, 0.6408], ["O", "1a", 0.0682, 0.3559, 0.9012], ["O", "1a", 0.0823, 0.7486, 0.5205], ["O", "1a", 0.2293, 0.3877, 0.2053], ["O", "1a", 0.3497, 0.9857, 0.9214], ["O", "1a", 0.3826, 0.5702, 0.8622], ["O", "1a", 0.4075, 0.0442, 0.252], ["O", "1a", 0.444, 0.2551, 0.5583], ["O", "1a", 0.5018, 0.6173, 0.4319], ["O", "1a", 0.6444, 0.816, 0.1], ["O", "1a", 0.6621, 0.177, 0.9615], ["O", "1a", 0.7299, 0.3813, 0.2838], ["O", "1a", 0.7374, 0.8486, 0.6676], ["O", "1a", 0.7601, 0.4045, 0.6313], ["O", "1a", 0.8982, 0.0382, 0.3293]], "relaxed_in": "r²SCAN", "starting_structure": "a calculated one from the Materials Project", "slab": {"atoms": 140, "thickness_A": 25.0, "surface_cell": {"a": 6.91, "b": 9.09, "gamma": 80.4}}}, "values": {"mean_surface_energy_J_per_m2": null, "ionisation_energy_eV": null, "electron_affinity_eV": null}, "ground_state": {"method": "r²SCAN", "program": "dft", "energy_above_hull_meV_per_atom": 0, "magnetic_order": "none"}, "notes_on_the_results": {"notes": ["As cut, the slab has an electric field inside, from a polar cut or from charge that passes between its sides, and it wasn't relaxed. Another termination of this face needn't have one. Such a field tilts a slab's levels, and makes its energy depend on its thickness. So its figures are unreliable, and none is given as a value.", "The cut breaks 19.4 Ca–O (2.36 to 2.86 Å) bonds per nm², besides 1.6 H–O (1.46 Å) contacts, for the two new faces together.", "The remaining notes are on the crystal's structure and ground state.", "Learned potentials relaxed some other structures of this formula and put them higher, and DFT didn't calculate them, so one may still be lower."], "on_the_method": {"known_error": "None applies, since it gives no value."}}, "run_times": {"this_property": ["The learned potential PET-OMat, first guess at the structure, which DFT may not use (28 atoms): 19 s on 4 vCPUs (AMD EPYC).", "The learned potential PET-OMat, screening and relaxations of candidate slabs, 6 runs (at most 128 atoms): from 3.4 min (1 face) to 19 min (15 faces) on 16 vCPUs, summing to 53 min.", "r²SCAN single point, 18 runs: from 11 s (28 atoms, 45 k-points) to 9.4 min (168 atoms, 36 k-points, cell with vacuum) on 16 vCPUs (AMD EPYC), summing to 43 min.", "r²SCAN single point (28 atoms, 48 k-points): 7 s on 16 vCPUs (AMD EPYC).", "r²SCAN single point, 2 runs (28 atoms): 16 s (36 k-points) and 47 s (48 k-points) on 4 vCPUs.", "r²SCAN single point with band energies, 2 runs (28 atoms, bands at 1 k-point): 20 s (3×3×3 k-mesh) and 21 s (24 k-points) on 4 vCPUs (AMD EPYC).", "HSE06 single point (28 atoms, 3×3×3 k-mesh): 22 s on 16 vCPUs (AMD EPYC).", "Together these used 26 vCPU-hours.", "These runs were for 7 cuts of its faces together."]}}